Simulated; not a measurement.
{"formula": "SrGe2", "space_group": "P-3m1", "property": "relaxed structure and ground state", "method": {"name": "r²SCAN-L", "program": "VASP 6.6.1", "in_general": "The crystal is relaxed with density functional theory in VASP, a plane-wave PAW code, using r²SCAN-L, a meta-GGA functional that takes the density's Laplacian in place of the orbitals' kinetic energy, with spin. DFT starts from a learned potential's guess (PET-MAD or PET-OMat) where that lies near the starting structure, and from the starting structure too where the guess goes far. A few collinear magnetic orders are tried wherever a moment survives, and the relaxation keeps the starting symmetry unless such an order lowers it. All this is at 0 K, for perfectly ordered crystals, without zero-point energy, spin–orbit coupling, a Hubbard U or long-range dispersion forces. VASP gives the energies, forces and stresses, and our own optimiser moves the atoms and the cell, with the stress corrected for the finite cutoff. With moments it converges badly in VASP at these settings. In our tests on 16 small magnets a tenth of its runs failed, and only four crystals had a result after four or more hours on 16 CPUs. Four elements that it doesn't take here converged in it to energies that seem too low by over 0.1 eV per atom, and a compound could do the same.", "caveats": ["In our tests this functional took one or more elements, which it isn't run on, to energies that seem too low by over 0.1 eV per atom. A compound could do the same."]}, "structure": {"cell": {"a": 4.122, "c": 5.17}, "sites": [["Sr", "1a", 0, 0, 0], ["Ge", "2d", "1/3", "2/3", 0.4038]], "relaxed_in": "r²SCAN-L", "starting_structure": "a measured one from the Crystallography Open Database", "before_relaxation": {"space_group": "P-3m1", "cell": {"a": 4.104, "c": 5.165}, "sites": [["Sr", "1a", 0, 0, 0], ["Ge", "2d", "1/3", "2/3", 0.406]]}}, "values": {"volume_Å3_per_atom": 25.36, "density_g_per_cm3": 5.08, "formation_energy_eV_per_atom": -0.544, "band_gap_eV": 0.0, "magnetic_order": "none"}, "measured": ["Measured at an unlisted temperature: a = 4.104 Å and c = 5.165 Å (Zeitschrift für Naturforschung B 34, 524, 1979; COD 7221212). That crystal was made under high pressure. The relaxed volume is 1.0% larger. In the measured cell, the relaxed fractional coordinates put every atom within 0.02 Å of its measured place."], "notes_on_the_results": {"notes": ["Relaxed SrGe₂: space group P-3m1, 3 atoms in the primitive cell, 25.36 Å³ per atom, 5.08 g/cm³", "Neighbours: Sr has 6 Ge at 3.17 Å [octahedron, angles 81 to 99°]. Ge has 3 Ge at 2.58 Å and 3 Sr at 3.17 Å.", "Formation energy: −0.544 eV per atom, from fcc Sr (space group Fm-3m) and Ge (space group Fd-3m).", "Magnetism: no moments survive from a start with parallel spins.", "Band gap (r²SCAN-L): none, as the valence and conduction bands overlap, by at least 0.28 eV. The density of states at the Fermi level, averaged over about 0.1 eV, is 0.09 per eV per atom."]}, "run_times": {"this_calculation": ["VASP, r²SCAN-L single point, 2 runs (3 atoms): 4.3 min (288 k-points) and 12 min (72 k-points, spin-polarised, light settings) on 4 vCPUs.", "The learned potential PET-OMat, finite-difference Hessian to precondition DFT's relaxation, 2 runs (3 atoms): 9 to 11 s each on 4 vCPUs.", "VASP, r²SCAN-L relaxation (3 atoms, 144 k-points, 3 steps): 7.5 min on 4 vCPUs (AMD EPYC).", "VASP, r²SCAN-L relaxation (3 atoms, 1,764 k-points, 4 steps): 11 min on 16 vCPUs (Intel Xeon).", "VASP, r²SCAN-L single point with band energies (3 atoms, 800 k-points, bands at 875 k-points): 3.4 min on 16 vCPUs (Intel Xeon).", "Together these used 5.5 vCPU-hours."]}}